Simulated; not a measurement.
{"formula": "Pt3ZnB", "space_group": "R-3m", "property": "relaxed structure and formation energy", "method": {"name": "r²SCAN", "program": "our DFT code", "known_error": "On alloys and other crystals with few anions or none in our tests, it missed measured formation enthalpies by 0.05 eV per atom and volumes by 1.5% on average. Its competing phases and elements may have used one too. Put on one zero, their energies agreed within 0.13 meV per atom in nine of ten, but about one magnetic run in fifty ended in another state."}, "notes": ["A learned potential took the relaxation's first steps, and DFT finished it. No distortion of lower symmetry was looked for, except any that an order of spins or orbitals brings, so the crystal may be unstable against one.", "The values with spin–orbit coupling rest on a further run, with no atom moved. All the others leave it out. In our tests on six compounds, our DFT code and VASP differed by 0.01 eV per atom on average in the coupling's effect on the formation energy.", "The hull is built from a list of measured and predicted phases of these elements, in the same method. Most of those were relaxed by a learned potential and then loosely by DFT, which in a few left the potential's cell as it was.", "In our tests the cohesive energies of 22 transition metals missed by 0.4 eV per atom on average, and a compound carries its elements' errors in proportion.", "The states at the Fermi level are averaged over about 0.1 eV.", "The formation energy is relative to fcc Pt, hcp Zn and α-rhombohedral B.", "Our list of phases has no other structure of this formula, so none was compared."], "structure": {"cell": {"a": 5.532, "c": 16.127}, "sites": [["Pt", "18h", 0.1659, 0.8341, 0.4226], ["Zn", "6c", 0, 0, 0.1089], ["B", "6c", 0, 0, 0.3324]], "relaxed_in": "r²SCAN", "before_relaxation": {"source": "a calculated one from the Open Quantum Materials Database", "space_group": "R-3m", "cell": {"a": 5.582, "c": 16.216}, "sites": [["Pt", "18h", 0.1658, 0.8342, 0.4225], ["Zn", "6c", 0, 0, 0.1083], ["B", "6c", 0, 0, 0.3324]]}}, "values": {"formation_energy_eV_per_atom": -0.426, "energy_above_hull_meV_per_atom": 0, "cohesive_energy_eV_per_atom": 5.37, "band_gap_eV": 0.0, "states_at_fermi_level_per_eV_per_atom": 0.17, "unenhanced_sommerfeld_coefficient_mJ_per_K2_per_mol_of_atoms": 0.41, "density_g_per_cm3": 15.42, "volume_Å3_per_atom": 14.25, "magnetic_order": "none", "formation_energy_with_spin_orbit_eV_per_atom": -0.395, "band_gap_with_spin_orbit_eV": 0.0, "states_at_fermi_level_with_spin_orbit_per_eV_per_atom": 0.17, "dimensions_of_bonding": 3, "is_polar": false, "nearest_neighbours_Å": {"Pt–B": 2.15, "Pt–Zn": 2.71}, "neighbours": {"Pt": "2 B at 2.15 and 2.16 Å (96° apart), 3 Zn (1 at 2.71 and 2 at 2.78 Å) and 7 Pt at 2.75 to 2.96 Å", "Zn": "9 Pt (3 at 2.71 and 6 at 2.78 Å)", "B": "6 Pt (3 at 2.15 and 3 at 2.16 Å) [BPt₆ trigonal prism]"}, "shortest_distances_of_other_pairs_Å": {"Zn–Zn": 3.51}, "lowest_mixture_of_other_formulas": [{"formula": "Pt2B", "space_group": "Pnnm", "share_of_atoms": 0.6, "formation_energy_eV_per_atom": -0.285, "structure_is_by_analogy": true}, {"formula": "PtZn", "space_group": "P4/mmm", "share_of_atoms": 0.4, "formation_energy_eV_per_atom": -0.632, "structure_is_from": "the Materials Project"}], "energy_above_that_mixture_meV_per_atom": -2}, "notes_on_the_results": {"notes": ["The relaxed crystal is itself among the listed phases, one from OQMD.", "No lower state came from starting with parallel spins.", "It has no gap, as the valence and conduction bands overlap, by at least 0.60 eV.", "With spin–orbit coupling it has no gap, as the valence and conduction bands overlap by at least 0.48 eV. Without it there is none, as they overlap by at least 0.60 eV. The two overlaps come from different k-points, so a change in them needn't all be the coupling's."]}, "run_times": {"relaxation_and_ground_state": ["The learned potential PET-MAD, first guess at the structure, which DFT may not use (10 atoms): 12 s on 4 vCPUs (AMD EPYC).", "Our DFT code, r²SCAN single point, 5 runs (10 atoms): from 8 s (245 k-points, light settings) to 16 s (675 k-points) on 4 vCPUs (AMD EPYC), summing to 56 s.", "Our DFT code, r²SCAN relaxation (10 atoms, 320 k-points, 5 steps): 11 s on 16 vCPUs (AMD EPYC).", "Our DFT code, r²SCAN single point with band energies, 2 runs (10 atoms, 7×7×7 k-mesh): 10 s (bands at 165 k-points) and 21 s (bands at 627 k-points) on 16 vCPUs (AMD EPYC).", "Our DFT code, r²SCAN single point with band energies, 2 runs (10 atoms, 7×7×7 k-mesh): 15 s (bands at 11 k-points) and 17 s (bands at 45 k-points) on 4 vCPUs (AMD EPYC).", "Our DFT code, r²SCAN single point with density of states (10 atoms, 196 k-points, 1,568-point k-mesh for the density of states): 9 s on 16 vCPUs (AMD EPYC).", "Our DFT code, r²SCAN+SOC single point with density of states (10 atoms, 196 k-points, 1,568-point k-mesh for the density of states): 27 s on 16 vCPUs (AMD EPYC).", "Our DFT code, r²SCAN+SOC single point with band energies (10 atoms, 196 k-points, bands at 12 k-points): 12 s on 16 vCPUs (AMD EPYC).", "Together these used 31 vCPU-minutes."]}}